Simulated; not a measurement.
{"material": "VPt₃ on GaN(0001)", "family": "contacts to nitride semiconductors", "design": {"semiconductor": "GaN", "face": "(0001)", "contact": "VPt3"}, "name": "VPt₃ on GaN(0001)", "semiconductor": "GaN", "semiconductor_face": "(0001)", "contact": "VPt3", "contact_structure": "relaxed from COD 2311011", "contact_space_group": "I4/mmm", "spin": "none, so any magnetic order is left out", "terminating_element": null, "segregated_element": null, "method": "Periodic cells of alternating semiconductor and contact, each with two interfaces and its own orientation of the contact, which takes the strain. The learned potential PET-MAD chose each cell's endings and arrangement. Our DFT code then relaxed all but the semiconductor's middle in r²SCAN (PAW, 480 eV). A barrier joins r²SCAN's Fermi level to the bulk's HSE06 band edges through the electrostatic potential in that middle, with spin–orbit coupling in the valence edge. It is the named face's, and the interface energy is the mean of that face's and the opposite one's. The interface energy is against the bulk semiconductor and the strained contact, whose strain energy is the learned potential's, at the chemical potentials given, which are in the middle of any range that is left free, and against the pure element for any added atoms. That with no reservoir has each cell at the potentials that favour it least, of those that the two crystals allow. A relaxation has settled once its forces are under 0.12 eV/Å and the next step promises under 0.03 eV, or once they are under 0.35 eV/Å and two steps have gained under 0.03 eV.", "check_against_measurements": {"summary": "This method failed its comparison with measurements on such contacts. Against published electron barriers of 13 contacts on GaN and AlN, it was 1.16 eV off (root mean square), though studies of n-type and p-type layers differ by more than that among themselves. Within one study, the difference between two contacts was 1.00 eV off, which is worse than the 0.42 eV of predicting none. AlGaN₂, BN, most compounds and interface energies are unchecked. That comparison came before the search was made to favour stoichiometric faces, and a rerun of most of its cases was still worse than predicting none. The calculated gaps of GaN and AlN are 3.15 and 5.61 eV, against a measured 3.43 (Liu et al., MRS Proceedings) and 6.02 (Physical Review B 82, 075208, 2010). So these values are this method's, and aren't known to be a real contact's.", "properties": {}}, "notes": ["on this polar face the barrier is rough, as the potential's slope in the semiconductor's middle is followed in a straight line to the face", "every interface is clean and at 0 K; the search lets the outer 3 to 4 Å of each crystal mix, which for a reactive metal can take up most or all of the contact, as that may be only 11 Å thick", "the search is short and can miss the lowest arrangement, and the barriers have no image lowering or band bending", "the k-mesh is shifted to leave out the zone's centre, so states at a band's very edge aren't sampled; a negative barrier means that the Fermi level lies in the band, and its size is rough", "VASP supplied the band edges' small steps from the k-mesh to the true extrema, and the spin–orbit shift", "in choosing the cells, any more or less N than a stoichiometric face has was priced at whichever end of the semiconductor's range of chemical potentials favours it least", "the search could add or remove outer atoms, so the element that meets the contact needn't be the one that usually ends this face"], "electron_barrier_eV": 1.37, "hole_barrier_eV": 1.78, "hse06_band_gap_eV": 3.15, "interface_energy_J_per_m2": 1.21, "interface_energy_with_no_reservoir_J_per_m2": 1.7, "values_are": "means over the cells", "cells_without_a_result": 0, "barrier_standard_error_eV": 0.48, "barrier_standard_error_is": "from these cells' scatter", "chemical_potentials_against_the_elements_eV": {"Ga": -0.65, "N": -0.65, "V": -0.98, "Pt": -0.33}, "cells": [{"contact_face": "(112)", "contact_strains_percent": [1.0, 0.2], "area_angstrom2": 52.8, "formula": "Ga53N54Pt35V12", "electron_barrier_eV": 0.89, "hole_barrier_eV": 2.27, "interface_energy_J_per_m2": 1.51, "rough_electron_barrier_at_the_opposite_face_eV": 1.28, "k_mesh": [6, 4, 1], "largest_force_eV_per_angstrom": 0.089, "relaxation_settled": true, "thickest_mixed_layer_angstrom": 0.2, "contact_atoms": 47, "contact_atoms_over_3.6_angstrom_from_the_semiconductors": 32, "structure_from_the_learned_potential": {"lattice_angstrom": [[0.0, 5.523, 0.0], [-9.565, 0.0, 0.0], [-0.997, 1.825, 36.928]], "species": ["V", "V", "Pt", "Pt", "Pt", "Pt", "Pt", "Pt", "Pt", "Pt", "V", "Pt", "Pt", "V", "N", "N", "N", "N", "N", "N", "Ga", "Ga", "Ga", "Ga", "Ga", "Ga", "N", "N", "N", "N", "N", "N", "Ga", "Ga", "Ga", "Ga", "Ga", "Ga", "N", "N", "N", "N", "N", "N", "Ga", "Ga", "Ga", "Ga", "Ga", "Ga", "N", "N", "N", "N", "N", "N", "Ga", "Ga", "Ga", "Ga", "Ga", "Ga", "N", "N", "N", "N", "N", "N", "Ga", "Ga", "Ga", "Ga", "Ga", "Ga", "N", "N", "N", "N", "N", "N", "Ga", "Ga", "Ga", "Ga", "Ga", "Ga", "N", "N", "N", "N", "N", "N", "Ga", "Ga", "Ga", "Ga", "Ga", "Ga", "N", "N", "N", "N", "N", "N", "Ga", "Ga", "Ga", "Ga", "Ga", "Ga", "N", "N", "N", "N", "N", "V", "Ga", "Ga", "Ga", "Ga", "Ga", "N", "V", "Pt", "Pt", "Pt", "Pt", "Pt", "Pt", "Pt", "Pt", "Pt", "Pt", "Pt", "Pt", "V", "Pt", "V", "V", "V", "Pt", "Pt", "Pt", "Pt", "Pt", "Pt", "V", "V", "Pt", "Pt", "Pt", "Pt", "Pt", "Pt"], "cartesian_positions_angstrom": [[-5.419, 3.823, -14.855], [-0.646, 3.811, -14.802], [-0.672, 0.963, -14.872], [-5.486, 1.039, -14.869], [-7.798, 5.068, -14.891], [-3.02, 5.059, -14.704], [-7.839, 2.364, -14.801], [-3.037, 2.345, -14.621], [-0.967, 2.422, -12.714], [-5.152, 2.557, -12.682], [-3.906, 0.357, -12.635], [-6.347, 5.298, -12.631], [-9.194, 5.333, -12.646], [-8.054, 3.15, -12.491], [-3.239, 0.027, -10.881], [-1.566, 2.768, -10.707], [-7.944, 2.764, -10.676], [-4.784, 2.771, -10.62], [0.008, 0.001, -10.604], [-6.374, 5.494, -10.542], [-1.614, 4.608, -10.166], [-3.165, 1.875, -10.106], [-0.008, 1.839, -10.036], [-4.782, 4.586, -10.027], [-6.347, 1.822, -10.022], [-7.977, 4.622, -9.96], [-1.613, 4.613, -8.171], [-3.177, 1.834, -8.147], [0.007, 1.845, -8.092], [-4.762, 4.603, -8.088], [-6.378, 1.84, -8.076], [-7.973, 4.591, -8.042], [-1.597, 2.778, -7.485], [-0.023, -0.002, -7.462], [-4.767, 2.755, -7.462], [-3.174, 0.007, -7.464], [-6.366, 5.52, -7.437], [-7.969, 2.749, -7.425], [-6.373, -0.004, -5.497], [-7.97, 2.756, -5.489], [-3.182, 0.004, -5.516], [-4.776, 2.761, -5.514], [-0.008, -0.0, -5.513], [-1.597, 2.766, -5.529], [-7.975, 4.604, -4.865], [-0.006, 1.841, -4.867], [-4.775, 4.602, -4.866], [-6.37, 1.84, -4.861], [-1.595, 4.6, -4.865], [-3.183, 1.843, -4.868], [-7.971, 4.602, -2.917], [0.0, 1.841, -2.917], [-4.783, 4.602, -2.917], [-6.377, 1.841, -2.917], [-1.594, 4.602, -2.917], [-3.188, 1.841, -2.917], [-6.377, 0.0, -2.277], [-7.971, 2.761, -2.277], [-3.188, 0.0, -2.277], [-4.783, 2.761, -2.277], [0.0, 0.0, -2.277], [-1.594, 2.761, -2.277], [-6.377, 0.0, -0.32], [-7.971, 2.761, -0.32], [-3.188, 0.0, -0.32], [-4.783, 2.761, -0.32], [0.0, 0.0, -0.32], [-1.594, 2.761, -0.32], [-7.971, 4.602, 0.32], [0.0, 1.841, 0.32], [-4.783, 4.602, 0.32], [-6.377, 1.841, 0.32], [-1.594, 4.602, 0.32], [-3.188, 1.841, 0.32], [-7.971, 4.602, 2.277], [0.0, 1.841, 2.277], [-4.783, 4.602, 2.277], [-6.377, 1.841, 2.277], [-1.594, 4.602, 2.277], [-3.188, 1.841, 2.277], [-6.377, 0.0, 2.917], [-7.971, 2.761, 2.917], [-3.188, 0.0, 2.917], [-4.783, 2.761, 2.917], [0.0, 0.0, 2.917], [-1.594, 2.761, 2.917], [-6.374, 0.001, 4.88], [-7.973, 2.759, 4.871], [-3.19, -0.002, 4.876], [-4.783, 2.762, 4.883], [-0.005, 0.001, 4.878], [-1.596, 2.761, 4.884], [-7.972, 4.599, 5.484], [0.002, 1.843, 5.501], [-4.778, 4.604, 5.51], [-6.38, 1.845, 5.5], [-1.6, 4.604, 5.508], [-3.19, 1.834, 5.508], [-7.974, 4.593, 7.438], [-3.192, 1.829, 7.469], [-9.554, 1.842, 7.471], [-6.395, 1.846, 7.469], [-1.596, 4.609, 7.478], [-4.783, 4.607, 7.484], [-3.188, -0.002, 8.134], [-6.392, 0.003, 8.05], [-9.556, -0.001, 8.058], [-7.975, 2.775, 8.104], [-1.594, 2.756, 8.076], [-4.79, 2.753, 8.086], [-1.587, 2.738, 9.998], [-4.806, 2.731, 10.014], [-6.481, 5.506, 10.023], [-9.469, 5.497, 10.039], [-7.983, 2.862, 10.117], [-7.962, 4.68, 10.734], [-3.185, 1.859, 10.729], [-0.033, 1.873, 10.81], [-4.799, 4.544, 10.761], [-1.589, 4.527, 10.786], [-6.371, 1.876, 10.845], [-3.184, 5.501, 10.139], [-3.137, 5.594, 13.332], [-7.943, 5.576, 12.999], [-7.844, 2.827, 13.058], [-3.14, 2.785, 13.065], [-0.79, 1.41, 13.13], [-5.474, 1.439, 13.126], [-0.817, 4.22, 13.12], [-5.422, 4.264, 13.11], [-3.951, 1.422, 15.434], [-3.916, 4.169, 15.418], [-8.772, 4.17, 15.41], [-8.74, 1.432, 15.42], [-1.554, 5.594, 15.421], [-6.388, 2.794, 15.328], [-6.307, 5.538, 15.429], [-1.566, 2.795, 15.361], [-9.544, 5.555, 17.622], [-4.786, 5.562, 17.611], [-4.784, 2.819, 17.633], [-9.564, 2.804, 17.604], [-2.405, 1.425, 17.675], [-7.156, 1.422, 17.633], [-2.391, 4.183, 17.656], [-7.164, 4.174, 17.64], [-7.953, 2.759, 19.816], [-3.176, 2.825, 19.918], [-3.179, 5.549, 19.96], [-7.962, 5.542, 19.868], [-0.792, 4.2, 19.834], [-5.554, 4.194, 19.885], [-0.788, 1.431, 19.835], [-5.554, 1.426, 19.868]]}, "structure_relaxed_in_r2scan": {"lattice_angstrom": [[0.0, 5.523, 0.0], [-9.565, 0.0, 0.0], [-0.842, 1.801, 36.886]], "species": ["V", "V", "Pt", "Pt", "Pt", "Pt", "Pt", "Pt", "Pt", "Pt", "V", "Pt", "Pt", "V", "N", "N", "N", "N", "N", "N", "Ga", "Ga", "Ga", "Ga", "Ga", "Ga", "N", "N", "N", "N", "N", "N", "Ga", "Ga", "Ga", "Ga", "Ga", "Ga", "N", "N", "N", "N", "N", "N", "Ga", "Ga", "Ga", "Ga", "Ga", "Ga", "N", "N", "N", "N", "N", "N", "Ga", "Ga", "Ga", "Ga", "Ga", "Ga", "N", "N", "N", "N", "N", "N", "Ga", "Ga", "Ga", "Ga", "Ga", "Ga", "N", "N", "N", "N", "N", "N", "Ga", "Ga", "Ga", "Ga", "Ga", "Ga", "N", "N", "N", "N", "N", "N", "Ga", "Ga", "Ga", "Ga", "Ga", "Ga", "N", "N", "N", "N", "N", "N", "Ga", "Ga", "Ga", "Ga", "Ga", "Ga", "N", "N", "N", "N", "N", "V", "Ga", "Ga", "Ga", "Ga", "Ga", "N", "V", "Pt", "Pt", "Pt", "Pt", "Pt", "Pt", "Pt", "Pt", "Pt", "Pt", "Pt", "Pt", "V", "Pt", "V", "V", "V", "Pt", "Pt", "Pt", "Pt", "Pt", "Pt", "V", "V", "Pt", "Pt", "Pt", "Pt", "Pt", "Pt"], "cartesian_positions_angstrom": [[-5.511, 3.801, -14.922], [-0.724, 3.651, -14.81], [-0.766, 0.988, -14.768], [-5.53, 1.008, -14.881], [-7.861, 5.06, -14.864], [-3.078, 5.033, -14.696], [-7.937, 2.327, -14.67], [-3.129, 2.342, -14.847], [-1.696, 2.558, -12.671], [-4.983, 2.659, -12.702], [-3.562, 0.602, -12.648], [-6.192, 5.363, -12.65], [-9.403, 4.981, -12.706], [-7.642, 3.323, -12.555], [-3.205, 0.057, -10.834], [-1.58, 2.761, -10.622], [-7.928, 2.771, -10.779], [-4.771, 2.783, -10.589], [0.004, -0.045, -10.656], [-6.369, 5.515, -10.563], [-1.613, 4.616, -10.115], [-3.176, 1.875, -10.021], [0.015, 1.819, -10.135], [-4.764, 4.613, -10.048], [-6.346, 1.838, -10.04], [-7.973, 4.623, -9.994], [-1.607, 4.609, -8.13], [-3.181, 1.83, -8.078], [0.023, 1.836, -8.142], [-4.759, 4.607, -8.084], [-6.38, 1.84, -8.082], [-7.967, 4.586, -8.06], [-1.574, 2.764, -7.49], [-0.009, 0.001, -7.479], [-4.777, 2.762, -7.457], [-3.176, -0.005, -7.44], [-6.364, 5.518, -7.454], [-7.972, 2.744, -7.445], [-6.373, -0.003, -5.501], [-7.971, 2.756, -5.497], [-3.182, -0.002, -5.493], [-4.779, 2.759, -5.504], [-0.0, -0.0, -5.519], [-1.585, 2.762, -5.524], [-7.972, 4.602, -4.874], [-0.001, 1.838, -4.871], [-4.779, 4.6, -4.867], [-6.373, 1.839, -4.868], [-1.588, 4.599, -4.871], [-3.18, 1.844, -4.874], [-7.971, 4.602, -2.917], [0.0, 1.841, -2.917], [-4.783, 4.602, -2.917], [-6.377, 1.841, -2.917], [-1.594, 4.602, -2.917], [-3.188, 1.841, -2.917], [-6.377, 0.0, -2.277], [-7.971, 2.761, -2.277], [-3.188, 0.0, -2.277], [-4.783, 2.761, -2.277], [0.0, 0.0, -2.277], [-1.594, 2.761, -2.277], [-6.377, 0.0, -0.32], [-7.971, 2.761, -0.32], [-3.188, 0.0, -0.32], [-4.783, 2.761, -0.32], [0.0, 0.0, -0.32], [-1.594, 2.761, -0.32], [-7.971, 4.602, 0.32], [0.0, 1.841, 0.32], [-4.783, 4.602, 0.32], [-6.377, 1.841, 0.32], [-1.594, 4.602, 0.32], [-3.188, 1.841, 0.32], [-7.971, 4.602, 2.277], [0.0, 1.841, 2.277], [-4.783, 4.602, 2.277], [-6.377, 1.841, 2.277], [-1.594, 4.602, 2.277], [-3.188, 1.841, 2.277], [-6.377, 0.0, 2.917], [-7.971, 2.761, 2.917], [-3.188, 0.0, 2.917], [-4.783, 2.761, 2.917], [0.0, 0.0, 2.917], [-1.594, 2.761, 2.917], [-6.377, 0.008, 4.874], [-7.975, 2.765, 4.864], [-3.193, 0.005, 4.87], [-4.788, 2.77, 4.879], [-0.006, 0.008, 4.873], [-1.599, 2.769, 4.879], [-7.975, 4.604, 5.488], [0.0, 1.852, 5.505], [-4.782, 4.613, 5.516], [-6.386, 1.852, 5.507], [-1.604, 4.614, 5.51], [-3.194, 1.842, 5.513], [-7.978, 4.604, 7.434], [-3.199, 1.842, 7.464], [-9.558, 1.858, 7.466], [-6.402, 1.859, 7.467], [-1.606, 4.626, 7.471], [-4.787, 4.625, 7.479], [-3.194, 0.014, 8.154], [-6.397, 0.016, 8.062], [-9.562, 0.012, 8.055], [-7.982, 2.786, 8.127], [-1.602, 2.772, 8.087], [-4.796, 2.769, 8.097], [-1.595, 2.769, 9.998], [-4.813, 2.763, 10.012], [-6.49, 5.529, 10.027], [-9.481, 5.522, 10.019], [-7.993, 2.881, 10.131], [-7.986, 4.727, 10.717], [-3.195, 1.896, 10.746], [-0.058, 1.898, 10.849], [-4.816, 4.569, 10.789], [-1.589, 4.56, 10.809], [-6.366, 1.91, 10.886], [-3.195, 5.53, 10.148], [-3.188, 5.547, 13.383], [-7.994, 5.521, 12.947], [-7.867, 2.777, 13.133], [-3.169, 2.718, 13.093], [-0.819, 1.354, 13.14], [-5.504, 1.366, 13.147], [-0.856, 4.176, 13.136], [-5.435, 4.212, 13.131], [-3.943, 1.384, 15.426], [-3.893, 4.121, 15.4], [-8.77, 4.142, 15.42], [-8.732, 1.356, 15.425], [-1.554, 5.544, 15.42], [-6.469, 2.745, 15.277], [-6.281, 5.486, 15.455], [-1.545, 2.743, 15.315], [-9.526, 5.51, 17.612], [-4.771, 5.543, 17.582], [-4.73, 2.774, 17.629], [-9.535, 2.773, 17.6], [-2.351, 1.391, 17.649], [-7.128, 1.398, 17.626], [-2.358, 4.144, 17.644], [-7.137, 4.128, 17.633], [-7.854, 2.751, 19.836], [-3.09, 2.75, 19.903], [-3.112, 5.56, 19.865], [-7.935, 5.485, 19.838], [-0.746, 4.146, 19.855], [-5.524, 4.159, 19.821], [-0.735, 1.414, 19.85], [-5.508, 1.372, 19.834]]}}, {"contact_face": "(001)", "contact_strains_percent": [1.0, -2.8], "area_angstrom2": 44.0, "formula": "Ga49N45Pt33V9", "electron_barrier_eV": 1.85, "hole_barrier_eV": 1.3, "interface_energy_J_per_m2": 0.92, "rough_electron_barrier_at_the_opposite_face_eV": 0.9, "k_mesh": [6, 4, 1], "largest_force_eV_per_angstrom": 0.072, "relaxation_settled": true, "thickest_mixed_layer_angstrom": 0.0, "contact_atoms": 42, "contact_atoms_over_3.6_angstrom_from_the_semiconductors": 29, "structure_from_the_learned_potential": {"lattice_angstrom": [[0.0, 5.523, 0.0], [-7.971, -2.761, 0.0], [3.274, 0.136, 39.172]], "species": ["Pt", "V", "V", "V", "Pt", "Pt", "Pt", "Pt", "Pt", "Pt", "Pt", "Pt", "Ga", "Ga", "Ga", "Ga", "N", "N", "N", "N", "N", "Ga", "Ga", "Ga", "Ga", "Ga", "N", "N", "N", "N", "N", "Ga", "Ga", "Ga", "Ga", "Ga", "N", "N", "N", "N", "N", "Ga", "Ga", "Ga", "Ga", "Ga", "N", "N", "N", "N", "N", "Ga", "Ga", "Ga", "Ga", "Ga", "N", "N", "N", "N", "N", "Ga", "Ga", "Ga", "Ga", "Ga", "N", "N", "N", "N", "N", "Ga", "Ga", "Ga", "Ga", "Ga", "N", "N", "N", "N", "N", "Ga", "Ga", "Ga", "Ga", "Ga", "N", "N", "N", "N", "N", "Ga", "Ga", "Ga", "Ga", "Ga", "N", "N", "N", "N", "N", "Ga", "Ga", "Ga", "Ga", "Ga", "Pt", "Pt", "Pt", "Pt", "Pt", "Pt", "V", "V", "V", "Pt", "Pt", "Pt", "Pt", "Pt", "Pt", "Pt", "Pt", "Pt", "V", "V", "V", "Pt", "Pt", "Pt", "Pt", "Pt", "Pt", "Pt", "Pt", "Pt"], "cartesian_positions_angstrom": [[-5.779, 0.021, -16.229], [-0.533, 2.787, -16.265], [-5.836, 2.785, -16.261], [-3.185, 0.03, -16.238], [-0.597, 0.022, -16.231], [-3.188, 2.793, -16.147], [-7.175, -1.365, -14.395], [-7.175, 1.395, -14.398], [-4.529, -1.366, -14.144], [-4.533, 1.429, -14.148], [-1.848, 1.426, -14.154], [-1.849, 4.156, -14.142], [-6.125, 0.006, -12.64], [-0.252, 0.006, -12.64], [-3.187, 0.06, -12.51], [-3.19, 2.82, -12.336], [-0.018, -0.006, -10.741], [-6.355, -0.006, -10.742], [-4.636, 2.758, -10.722], [-1.736, 2.758, -10.721], [-3.186, 0.006, -10.593], [-6.304, 1.879, -10.169], [-0.068, 1.879, -10.169], [-1.592, 4.556, -10.029], [-4.779, -0.966, -10.03], [-3.184, 1.809, -9.857], [-6.366, 1.857, -8.186], [-7.978, -0.906, -8.186], [-4.788, -0.925, -8.092], [-1.587, 4.597, -8.091], [-3.187, 1.825, -7.972], [-7.956, -2.744, -7.502], [-6.389, 0.018, -7.502], [-1.568, 2.761, -7.433], [-4.806, 2.762, -7.433], [-3.187, -0.032, -7.414], [-6.382, 0.005, -5.54], [-3.187, -0.012, -5.482], [-4.793, 2.762, -5.495], [0.006, 0.006, -5.54], [-1.583, 2.762, -5.495], [0.009, 1.839, -4.867], [-4.793, -0.918, -4.863], [-6.384, 1.838, -4.868], [-1.582, 4.605, -4.863], [-3.188, 1.842, -4.866], [0.0, 1.841, -2.917], [-4.783, -0.92, -2.917], [-6.377, 1.841, -2.917], [-1.594, 4.602, -2.917], [-3.188, 1.841, -2.917], [-6.377, 0.0, -2.277], [-3.188, 0.0, -2.277], [-4.783, 2.761, -2.277], [0.0, 0.0, -2.277], [-1.594, 2.761, -2.277], [-6.377, 0.0, -0.32], [-3.188, 0.0, -0.32], [-4.783, 2.761, -0.32], [0.0, 0.0, -0.32], [-1.594, 2.761, -0.32], [0.0, 1.841, 0.32], [-4.783, -0.92, 0.32], [-6.377, 1.841, 0.32], [-1.594, 4.602, 0.32], [-3.188, 1.841, 0.32], [0.0, 1.841, 2.277], [-4.783, -0.92, 2.277], [-6.377, 1.841, 2.277], [-1.594, 4.602, 2.277], [-3.188, 1.841, 2.277], [-6.377, 0.0, 2.917], [-3.188, 0.0, 2.917], [-4.783, 2.761, 2.917], [0.0, 0.0, 2.917], [-1.594, 2.761, 2.917], [-6.379, -0.0, 4.872], [-3.189, -0.001, 4.873], [-4.784, 2.76, 4.873], [-0.001, -0.001, 4.873], [-1.594, 2.761, 4.872], [-0.001, 1.841, 5.507], [-4.784, -0.92, 5.504], [-6.378, 1.84, 5.508], [-1.594, 4.601, 5.509], [-3.188, 1.841, 5.506], [-4.787, -0.92, 7.459], [-3.187, 1.84, 7.462], [-0.002, 1.842, 7.464], [-6.38, 1.839, 7.465], [-1.595, 4.6, 7.467], [-4.783, 2.761, 8.087], [-3.193, -0.002, 8.089], [-6.38, -0.003, 8.097], [-0.002, 0.005, 8.099], [-1.594, 2.758, 8.101], [-4.781, 2.754, 10.041], [-3.199, -0.009, 10.046], [-0.003, 0.008, 10.06], [-6.378, -0.005, 10.062], [-1.596, 2.757, 10.068], [-6.373, 1.85, 10.689], [-1.605, 4.613, 10.697], [-3.187, 1.825, 10.712], [-4.793, -0.941, 10.73], [-7.967, -0.916, 10.777], [-6.558, -1.239, 13.066], [-1.238, 1.508, 13.086], [-3.907, -1.128, 13.124], [-3.885, 1.632, 13.14], [-1.238, 4.28, 13.159], [-6.557, 1.532, 13.165], [-7.883, -2.562, 14.996], [-2.568, 2.911, 15.022], [-5.225, 0.135, 15.023], [-7.882, 0.138, 15.036], [-5.23, 2.95, 15.04], [-2.571, 0.179, 15.044], [-1.242, 1.545, 17.022], [-6.556, 1.544, 17.01], [-3.895, -1.219, 17.023], [-1.238, 4.306, 17.013], [-6.554, -1.217, 17.025], [-3.901, 1.543, 17.021], [-5.227, 2.92, 18.991], [-2.566, 0.16, 18.991], [-7.882, 0.169, 18.977], [-2.568, 2.925, 18.992], [-7.885, -2.599, 18.989], [-5.229, 0.165, 18.992], [-3.897, 1.541, 20.974], [-1.233, 4.297, 20.973], [-6.562, -1.213, 20.972], [-3.898, -1.22, 20.974], [-1.233, 1.548, 20.974], [-6.562, 1.536, 20.972]]}, "structure_relaxed_in_r2scan": {"lattice_angstrom": [[0.0, 5.523, 0.0], [-7.971, -2.761, 0.0], [3.277, 0.158, 39.201]], "species": ["Pt", "V", "V", "V", "Pt", "Pt", "Pt", "Pt", "Pt", "Pt", "Pt", "Pt", "Ga", "Ga", "Ga", "Ga", "N", "N", "N", "N", "N", "Ga", "Ga", "Ga", "Ga", "Ga", "N", "N", "N", "N", "N", "Ga", "Ga", "Ga", "Ga", "Ga", "N", "N", "N", "N", "N", "Ga", "Ga", "Ga", "Ga", "Ga", "N", "N", "N", "N", "N", "Ga", "Ga", "Ga", "Ga", "Ga", "N", "N", "N", "N", "N", "Ga", "Ga", "Ga", "Ga", "Ga", "N", "N", "N", "N", "N", "Ga", "Ga", "Ga", "Ga", "Ga", "N", "N", "N", "N", "N", "Ga", "Ga", "Ga", "Ga", "Ga", "N", "N", "N", "N", "N", "Ga", "Ga", "Ga", "Ga", "Ga", "N", "N", "N", "N", "N", "Ga", "Ga", "Ga", "Ga", "Ga", "Pt", "Pt", "Pt", "Pt", "Pt", "Pt", "V", "V", "V", "Pt", "Pt", "Pt", "Pt", "Pt", "Pt", "Pt", "Pt", "Pt", "V", "V", "V", "Pt", "Pt", "Pt", "Pt", "Pt", "Pt", "Pt", "Pt", "Pt"], "cartesian_positions_angstrom": [[-5.766, 0.023, -16.218], [-0.527, 2.785, -16.279], [-5.849, 2.784, -16.279], [-3.188, 0.031, -16.272], [-0.612, 0.018, -16.218], [-3.188, 2.797, -16.141], [-7.174, -1.366, -14.392], [-7.175, 1.395, -14.394], [-4.528, -1.359, -14.151], [-4.534, 1.432, -14.15], [-1.846, 1.427, -14.16], [-1.847, 4.158, -14.136], [-6.14, 0.005, -12.638], [-0.237, 0.004, -12.638], [-3.189, 0.063, -12.518], [-3.191, 2.823, -12.341], [-0.021, -0.005, -10.737], [-6.354, -0.006, -10.737], [-4.636, 2.757, -10.708], [-1.74, 2.757, -10.708], [-3.188, 0.006, -10.611], [-6.304, 1.88, -10.171], [-0.072, 1.88, -10.171], [-1.599, 4.556, -10.031], [-4.777, -0.966, -10.03], [-3.188, 1.804, -9.859], [-6.367, 1.856, -8.182], [-7.98, -0.906, -8.181], [-4.786, -0.923, -8.088], [-1.59, 4.599, -8.088], [-3.188, 1.823, -7.969], [-7.957, -2.745, -7.504], [-6.39, 0.017, -7.503], [-1.57, 2.761, -7.436], [-4.806, 2.761, -7.436], [-3.188, -0.031, -7.411], [-6.382, 0.007, -5.54], [-3.188, -0.013, -5.48], [-4.792, 2.762, -5.496], [0.006, 0.007, -5.54], [-1.584, 2.762, -5.496], [0.008, 1.84, -4.867], [-4.794, -0.919, -4.862], [-6.385, 1.84, -4.867], [-1.582, 4.604, -4.862], [-3.188, 1.841, -4.865], [0.0, 1.841, -2.917], [-4.783, -0.92, -2.917], [-6.377, 1.841, -2.917], [-1.594, 4.602, -2.917], [-3.188, 1.841, -2.917], [-6.377, 0.0, -2.277], [-3.188, 0.0, -2.277], [-4.783, 2.761, -2.277], [0.0, 0.0, -2.277], [-1.594, 2.761, -2.277], [-6.377, 0.0, -0.32], [-3.188, 0.0, -0.32], [-4.783, 2.761, -0.32], [0.0, 0.0, -0.32], [-1.594, 2.761, -0.32], [0.0, 1.841, 0.32], [-4.783, -0.92, 0.32], [-6.377, 1.841, 0.32], [-1.594, 4.602, 0.32], [-3.188, 1.841, 0.32], [0.0, 1.841, 2.277], [-4.783, -0.92, 2.277], [-6.377, 1.841, 2.277], [-1.594, 4.602, 2.277], [-3.188, 1.841, 2.277], [-6.377, 0.0, 2.917], [-3.188, 0.0, 2.917], [-4.783, 2.761, 2.917], [0.0, 0.0, 2.917], [-1.594, 2.761, 2.917], [-6.378, -0.005, 4.864], [-3.189, -0.005, 4.866], [-4.783, 2.756, 4.866], [-0.001, -0.005, 4.866], [-1.595, 2.757, 4.865], [-0.001, 1.836, 5.504], [-4.784, -0.925, 5.505], [-6.378, 1.835, 5.506], [-1.595, 4.596, 5.507], [-3.188, 1.835, 5.506], [-4.786, -0.93, 7.454], [-3.188, 1.83, 7.456], [-0.001, 1.831, 7.452], [-6.378, 1.828, 7.456], [-1.597, 4.589, 7.457], [-4.782, 2.751, 8.093], [-3.192, -0.012, 8.095], [-6.381, -0.015, 8.098], [-0.002, -0.008, 8.092], [-1.593, 2.746, 8.1], [-4.784, 2.742, 10.04], [-3.194, -0.022, 10.045], [-0.003, -0.013, 10.039], [-6.382, -0.022, 10.056], [-1.595, 2.738, 10.056], [-6.377, 1.83, 10.694], [-1.601, 4.589, 10.703], [-3.189, 1.813, 10.728], [-4.792, -0.952, 10.743], [-7.972, -0.948, 10.764], [-6.56, -1.218, 13.082], [-1.228, 1.519, 13.109], [-3.912, -1.103, 13.155], [-3.877, 1.655, 13.17], [-1.241, 4.293, 13.177], [-6.552, 1.556, 13.188], [-7.879, -2.551, 14.99], [-2.568, 2.941, 15.03], [-5.222, 0.168, 15.027], [-7.881, 0.157, 15.061], [-5.228, 2.982, 15.064], [-2.563, 0.205, 15.064], [-1.24, 1.564, 17.061], [-6.556, 1.569, 17.046], [-3.89, -1.194, 17.06], [-1.235, 4.327, 17.04], [-6.552, -1.193, 17.057], [-3.903, 1.567, 17.042], [-5.229, 2.937, 19.006], [-2.564, 0.181, 19.008], [-7.882, 0.189, 18.985], [-2.569, 2.943, 19.023], [-7.882, -2.576, 19.013], [-5.224, 0.186, 19.023], [-3.896, 1.561, 21.017], [-1.232, 4.321, 21.008], [-6.562, -1.19, 21.014], [-3.898, -1.2, 21.005], [-1.231, 1.57, 21.0], [-6.562, 1.56, 20.994]]}}], "notes_on_the_results": {"notes": ["the search could add or remove atoms at the chemical potentials given, as if from a reservoir, and the interface energy includes what that gained; had the two crystals been their only source, with pure elements left over, the same cells would give 1.70 J/m², or less if those elements reacted in turn"]}, "run_times": ["structure search with the learned potential PET-MAD, 3 runs (136 to 177 atoms): 777 to 928 s each on 16 vCPUs (AMD EPYC).", "r²SCAN relaxation in our DFT code, 2 runs (136 to 154 atoms): 274 to 430 s each on 16 vCPUs (AMD EPYC).", "r²SCAN single point in our DFT code (154 atoms): 1,890 s on 16 vCPUs (Intel Xeon).", "r²SCAN single point in our DFT code (136 atoms): 289 s on 16 vCPUs (AMD EPYC)."]}